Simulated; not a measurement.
{"formula": "Cu2HgSiTe3S", "space_group": "Cm", "property": "point defect", "of": {"defect": "Cu vacancy"}, "method": {"name": "HSE06 supercell at one k-point, with the atoms held where r²SCAN+rVV10 left them after a search in PBEsol, and corrected for its size", "program": "VASP 6.6.1, with our DFT code for the band gap and the permittivities, and pydefect 0.10.1 for the correction"}, "notes": ["A shallow level's depth isn't the hybrid's own, since the model takes its mass and permittivity from the study in r²SCAN.", "The remaining notes are on the crystal's structure and ground state.", "r²SCAN+rVV10 puts Cu's and Ag's filled d levels too high, so such a compound's gap is typically 0.6 to 1.1 eV too narrow, and can close."], "caution": "Some of these results are doubtful; see the notes after them.", "structure": {"cell": {"a": 8.411, "b": 8.466, "c": 7.002, "beta": 125.91}, "sites": [["Cu", "4b", 0, 0.2233, 0], ["Hg", "2a", 0.5018, 0, 0.4775], ["Si", "2a", 0.0093, 0, 0.455], ["Te", "2a", 0.6353, 0, 0.1895], ["Te", "4b", 0.1296, 0.2261, 0.7465], ["S", "2a", 0.0992, 0, 0.2227]], "relaxed_in": "r²SCAN+rVV10", "starting_structure": "a calculated one from the Open Quantum Materials Database"}, "values": {"host_band_gap_eV": 0.79, "stable_charges": [0, -1], "transition_levels": [{"charges": "0/-1", "above_valence_band_eV": 0.02, "below_conduction_band_eV": 0.77, "kind": "shallow acceptor"}]}, "ground_state": {"method": "r²SCAN+rVV10", "program": "our DFT code", "energy_above_hull_meV_per_atom": 45, "magnetic_order": "none"}, "notes_on_the_results": {"notes": ["Charges from +1 to −1 were calculated, in a supercell of 48 atoms whose images lie 11.0 Å apart. There, at one mean-value k-point, away from Γ, VASP relaxed six defect structures with PBEsol, and then, with r²SCAN+rVV10, the best at each charge that the defect held. A relaxation stops, often at its first step in the second functional, once it is predicted to gain under 4 meV more in the first or 8 meV in the second, and that gain is counted. One that runs out of steps may have up to 50 meV left. The size correction (after Kumagai and Oba) uses a static permittivity of 12.1 to 16.6 by axis, from our DFT code's perturbation theory with r²SCAN. That functional gives this crystal a direct gap of only 0.38 eV, so the permittivity is a rough one, from a coarse k-mesh that avoids the points of high symmetry.", "VASP then ran HSE06 on two of the defect's structures and on the perfect cell, with the atoms held. Those are the states that were stable in r²SCAN or might become so, and the hybrid hasn't tested any other charge. The valence-band top is the perfect cell's highest level, moved by r²SCAN's step from its k-point to the true top, and the gap of 0.8 eV is HSE06's by our DFT code. These values leave out spin–orbit coupling, which narrows the ground state's gap by 0.06 eV.", "As the Fermi level rises through the gap, the defect's charge goes from 0 to −1. (0/−1) is shallow: no deeper state of its hole was found, and a hydrogen-like model with a calculated band mass of 0.34 free-electron masses binds it by roughly 0.021 eV. No positive state was found to be stable in the gap.", "Counting from the valence-band top, the study from r²SCAN+rVV10's energies, in the same gap, has (0/−1) shallow, about 0.021 eV from the valence-band top by a hydrogen-like model.", "At a charge of −1, its nearest S (at first 2.27 Å away) moves by under 0.05 Å on average, and its 3 nearest Te (at first 2.56 to 2.60 Å away) move about 0.15 Å inwards.", "In HSE06 some of the charge is in a band at a charge of 0, so that state is left out.", "These further numbers aren't settled. A state at a charge of 0 isn't counted, since some of the charge is in a band. If it is counted, then by HSE06's own states, at 0 and −1, (0/−1) lies 0.16 eV inside the valence band. The energy of so spread a hole depends on the cell. At its one k-point, the perfect crystal's highest filled level lies 0.39 eV below the valence-band top, and the hole gains up to 0.11 eV by exchange with itself."], "on_the_method": {"known_error": "This sort of defect wasn't checked systematically, but donors' levels deeper than 0.1 eV were 0.3 eV from measured ones on average, and anion vacancies' 0.5 eV."}}, "run_times": {"this_property": ["Our DFT code, r²SCAN single point, 2 runs (8 atoms): 10 s (48 k-points) and 29 s (200 k-points) on 4 vCPUs (AMD EPYC).", "Our DFT code, r²SCAN single point with band energies (8 atoms, 120 k-points, bands at 172 k-points): 16 s on 16 vCPUs (AMD EPYC).", "Our DFT code, r²SCAN single point with band energies (8 atoms, 120 k-points, bands at 10 k-points): 18 s on 4 vCPUs (AMD EPYC).", "Our DFT code, HSE06 single point with band energies, 2 runs (8 atoms, 75 k-points): 2.0 min (bands at 2 k-points) and 2.6 min (bands at 5 k-points) on 16 vCPUs (AMD EPYC).", "Our DFT code, HSE06 single point (8 atoms, 75 k-points): 38 s on 16 vCPUs (AMD EPYC).", "Our DFT code, r²SCAN single point with band energies (8 atoms, 100 k-points, bands at 4 k-points): 21 s on 4 vCPUs (Intel Xeon Platinum 8488C).", "Our DFT code, r²SCAN DFPT permittivity and Born charges with their ground state (8 atoms, 45 k-points): 9.5 min on 4 vCPUs (Intel Xeon 6975P-C).", "Our DFT code, r²SCAN DFPT Γ-point phonons with their ground state (8 atoms, 45 k-points): 36 min on 4 vCPUs (AMD EPYC 9R45).", "pydefect, finite-size charge corrections, 6 runs: 2 to 3 s each on 4 vCPUs, summing to 17 s.", "Its runs, timed or not, include those on the perfect crystal, and the semilocal search for the defect's structures."]}}